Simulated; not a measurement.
{"what": "The passage of one Ru atom through monolayer 1H-MoSe₂ with two Se vacancies, one in each face and as close as they can be.", "series": ["Metals through monolayer 1H-MoSe₂ with two Se vacancies, one in each face and as close as they can be (the metal changes)", "Ru through openings in monolayer 1H-MoSe₂ (the opening changes)", "Ru through sheets with two chalcogen vacancies, one in each face and as close as they can be (the sheet changes)"], "method": "Plane-wave PAW DFT in our DFT code, with a smooth cutoff about 450 eV, Gaussian smearing of 0.01 eV, a dipole correction and a search for lower electronic states at each minimum and top. Structures, and every value that names no other method, are from r²SCAN+rVV10 on Γ alone, at its own lattice constant. The values of HSE06+rVV10, rev-vdW-DF2, RPBE are single points at those structures, and not their own minima or saddles. HSE06's rVV10 has our DFT code's own fitted damping. RPBE has no dispersion. Each value under energies includes the change that r²SCAN+rVV10 gave on a Γ-centred 3×3 k-mesh. The periodic cell is neutral, with one guest, and the sheet free-standing, with no substrate, metal film or field. Energies are static, with no zero-point or thermal terms, and with collinear spin and no spin–orbit coupling.", "search": "The learned potential PET-MAD-S 1.6 proposed the structures: it dropped the atom on up to ten spots of each face (or of one, where they're alike) and put it at 16 random places in the sheet, all within 2.5 Å of the defect's middle, and relaxed 14 ways through, of which 2 had their minima relaxed in DFT. The minima and tops given here were then relaxed in r²SCAN+rVV10, with every atom free and the cell fixed, the tops by a climbing elastic band. The atom was also dropped into the widest channel, and straight over the potential's best landing, in r²SCAN+rVV10 itself. The path is the lowest over all those hops, which may be joined through copies by symmetry. Hops that looked far lower than the highest weren't climbed. No path was tried on which the atom stays behind in place of one of the sheet's, so a lower route may exist.", "lab_check": "The barriers are unchecked, as we found no measured one for a metal's passage through a known opening. Against related measurements, mostly on supported sheets or bulk crystals, r²SCAN+rVV10 missed two of our marks. Taking a top under the free atom's energy plus 0.3 eV as passable, it gave 4 of 5 reported outcomes (3 of them inferred with DFT's help), but not the only one that was blocked, Au at bilayer silica. For K on graphene it gave a binding 46% (0.46 eV) stronger, and a height just over 7% lower, than those on graphite, against marks of 25% and 7%. It met our marks on 6 bond lengths in graphene's holes (1.2% off on average; 4 are EXAFS fits of N-doped carbon powders) and on adatoms' sites and magnetism (5 of 6 right, but not Co's site).", "known_errors": "The search can miss a lower path or minimum. A second one, with other random starts and twice the effort, moved 5 of 58 random cases' barriers by over 0.1 eV: one down by 0.4 eV (53%), and four up by 8 to 14%. Another learned potential led DFT to a barrier over 0.1 eV lower in 2 of 27 (by 4 to 5%), and to such a deeper minimum in 1 of 28 (by 7% of its binding). Cells about twice as large moved 10 barriers by 0.05 eV on average (1.5% of their mean, but 45% of the smallest), and their binding energies by up to 7%, though the cases that depend most on the k-mesh weren't among them. In 4 cases VASP, on the same structures, differed by up to 0.02 eV in the barrier (at most 8%) and up to 0.13 eV in the binding energy (29% of that one).", "definitions": "A minimum counts if the guest has pulled none of the sheet's atoms from its place and lies within 3.3 Å of the defect's axis, or else only where no other was found. A landing is the lowest such one that an atom dropped from that side relaxed into, which can lie within the sheet, or at which the proposed paths stopped at over 2.2 Å from the middle on that side, if the way from there has the same top. A barrier is the path's top over that landing, so it leaves out the energy to get away again afterwards. The binding energy is the free atom's and the empty sheet's, less that of the deepest minimum that counts, which needn't lie on the path. A height is over the sheet's middle plane, as that lies about the atom. The solid metal is hcp Ru.", "empty_sheet": {"cell": "Mo27Se52", "unstrained_lattice_constant_A": 3.304, "faces_are_alike": true, "widest_straight_channel_radius_to_the_nuclei_A": 1.78, "cell_moment_muB": {"r²SCAN+rVV10": 0.0, "HSE06+rVV10": 0.0, "rev-vdW-DF2": 0.0, "RPBE": 0.0}, "highest_filled_and_lowest_empty_level_from_the_upper_vacuum_eV": {"r²SCAN+rVV10": [-5.6, -4.43], "HSE06+rVV10": [-5.84, -4.25]}, "about": "This is the lowest form that was found from starts near the plain cut. One whose atoms have hopped to other sites could be lower.", "largest_move_as_the_opening_relaxed_A": 0.28}, "free_atom_moment_muB": {"r²SCAN+rVV10": 4.0, "HSE06+rVV10": 4.0, "rev-vdW-DF2": 4.0, "RPBE": 4.0}, "outcome": "In r²SCAN+rVV10 the opening holds the atom 2.2 eV more tightly than the perfect sheet does, so getting away costs more than passing.", "energies": {"barrier_from_above_eV": {"r²SCAN+rVV10": 1.35, "HSE06+rVV10": 1.35, "rev-vdW-DF2": 1.17, "RPBE": 1.47}, "binding_energy_eV": {"r²SCAN+rVV10": 4.7, "HSE06+rVV10": 4.5, "rev-vdW-DF2": 4.91, "RPBE": 3.88}, "top_over_the_free_atom_eV": {"r²SCAN+rVV10": -3.35, "HSE06+rVV10": -3.15, "rev-vdW-DF2": -3.75, "RPBE": -2.4}, "deepest_minimum_over_the_solid_metal_eV": {"r²SCAN+rVV10": 1.97}, "top_over_the_solid_metal_eV": {"r²SCAN+rVV10": 3.32}, "deepest_minimum_over_an_adatom_on_the_perfect_sheet_eV": {"r²SCAN+rVV10": -2.23, "HSE06+rVV10": -2.33, "rev-vdW-DF2": -2.11, "RPBE": -1.97}, "top_over_an_adatom_on_the_perfect_sheet_eV": {"r²SCAN+rVV10": -0.88, "HSE06+rVV10": -0.97, "rev-vdW-DF2": -0.94, "RPBE": -0.5}}, "agreement": {"barrier_from_above": "The 4 functionals span 0.30 eV (22% of r²SCAN+rVV10's value), and agree on the sign.", "binding_energy": "The 4 functionals span 1.03 eV (22% of r²SCAN+rVV10's value), and agree on the sign.", "top_over_the_free_atom": "The 4 functionals span 1.35 eV (40% of r²SCAN+rVV10's value), and agree on the sign."}, "rates": {"about": "log₁₀ of the passages a second of an atom at the upper landing, by Arrhenius's law with an assumed, and not calculated, attempt frequency of 10¹³ per second. It leaves out getting away on the far side, and the atom's leaving by easier ways.", "at_100_C": {"r²SCAN+rVV10": -5.2, "HSE06+rVV10": -5.2, "rev-vdW-DF2": -2.8, "RPBE": -6.9, "spread_in_decades": 4.1}, "at_400_C": {"r²SCAN+rVV10": 2.9, "HSE06+rVV10": 2.9, "rev-vdW-DF2": 4.2, "RPBE": 2.0, "spread_in_decades": 2.2}}, "landing_from_above": {"height_A": 1.91, "nearest_neighbours_A": {"Mo": [2.56, 2.58, 2.58]}, "guest_hirshfeld_moment_muB": 1.83, "guest_bader_charge_e": 0.02, "largest_move_of_a_sheet_atom_A": 0.11, "cell_moment_muB": {"r²SCAN+rVV10": 2.0, "HSE06+rVV10": 2.0, "rev-vdW-DF2": 2.0, "RPBE": 2.0}, "highest_filled_and_lowest_empty_level_from_the_upper_vacuum_eV": {"r²SCAN+rVV10": [-4.97, -4.3], "HSE06+rVV10": [-5.4, -4.05]}}, "top_of_the_path": {"height_A": 0.0, "nearest_neighbours_A": {"Mo": [2.27, 2.29, 2.29]}, "guest_hirshfeld_moment_muB": 1.05, "guest_bader_charge_e": -0.35, "sheet_bonds_opened": ["Mo–Mo from 2.82 to 3.84 Å", "Mo–Mo from 2.82 to 4.01 Å", "Mo–Mo from 2.82 to 4.01 Å"], "largest_move_of_a_sheet_atom_A": 0.74, "cell_moment_muB": {"r²SCAN+rVV10": 2.0, "HSE06+rVV10": 2.0, "rev-vdW-DF2": 2.0, "RPBE": 2.0}, "highest_filled_and_lowest_empty_level_from_the_upper_vacuum_eV": {"r²SCAN+rVV10": [-5.22, -4.95], "HSE06+rVV10": [-5.48, -4.95]}, "energy_of_bending_the_sheet_alone_eV": 3.17}, "path": {"about": "From above to below, in r²SCAN+rVV10, without the finer mesh. Energies count from the landing from above, and the images' include the smearing's entropy.", "steps": [{"minimum_eV": 0.0, "height_A": 1.91, "nearest_neighbours_A": {"Mo": [2.56, 2.58, 2.58]}}, {"hop": "climbed", "top_eV": 1.32, "images_height_A": [1.91, 1.33, 0.78, 0.0, -0.69, -1.18, -1.55, -1.91], "images_eV": [0.0, 0.4, 0.41, 1.32, 0.45, 0.36, 0.18, 0.0], "images_cell_moment_muB": [2.0, 2.0, 0.0, 2.0, 0.0, 0.0, 2.0, 2.0]}, {"minimum_eV": 0.0, "height_A": -1.91, "nearest_neighbours_A": {"Mo": [2.56, 2.58, 2.58]}}], "crosses_this_far_from_the_axis_A": 0.1}, "structures": {"about": "Cartesian positions in Å, from r²SCAN+rVV10, of the guest and of 24 of the sheet's atoms about its way.", "cell": [[14.866, 8.583, 0.0], [-14.866, 8.583, 0.0], [0.0, 0.0, 17.0]], "empty": ["Mo 3.24 -1.87 0.00", "Mo 1.41 0.81 0.00", "Se 3.15 0.02 1.65", "Se 3.15 0.02 -1.65", "Mo 4.89 0.96 0.00", "Mo -1.41 0.81 0.00", "Mo -3.28 3.76 0.00", "Se -1.59 2.72 1.65", "Se -1.59 2.72 -1.65", "Mo 0.00 3.74 0.00", "Se 1.59 2.72 1.65", "Se 1.59 2.72 -1.65", "Mo 3.28 3.76 0.00", "Mo -1.62 -4.72 0.00", "Mo -3.24 -1.87 0.00", "Se -1.56 -2.74 1.65", "Se -1.56 -2.74 -1.65", "Mo 1.62 -4.72 0.00", "Mo 0.00 -1.63 0.00", "Se 1.56 -2.74 1.65", "Se 1.56 -2.74 -1.65", "Mo -4.89 0.96 0.00", "Se -3.15 0.02 1.65", "Se -3.15 0.02 -1.65"], "landing_from_above": ["Ru 0.01 0.01 1.91", "Mo 3.27 -1.89 0.00", "Mo 1.49 0.86 0.00", "Se 3.18 0.00 1.65", "Se 3.19 0.00 -1.66", "Mo 4.91 0.95 0.00", "Mo -1.49 0.88 0.00", "Mo -3.28 3.77 0.00", "Se -1.60 2.76 1.67", "Se -1.60 2.77 -1.67", "Mo -0.01 3.77 0.00", "Se 1.59 2.75 1.66", "Se 1.59 2.77 -1.66", "Mo 3.28 3.77 0.00", "Mo -1.63 -4.73 0.00", "Mo -3.26 -1.88 0.01", "Se -1.58 -2.77 1.66", "Se -1.59 -2.77 -1.66", "Mo 1.63 -4.72 0.00", "Mo 0.02 -1.73 0.00", "Se 1.59 -2.76 1.67", "Se 1.60 -2.77 -1.67", "Mo -4.91 0.95 0.00", "Se -3.19 0.02 1.66", "Se -3.19 0.00 -1.66"], "top_of_the_path": ["Ru 0.00 -0.10 0.00", "Mo 3.23 -1.88 0.00", "Mo 1.92 1.15 0.00", "Se 3.31 0.00 1.71", "Se 3.31 0.00 -1.71", "Mo 4.97 0.92 0.00", "Mo -1.92 1.16 0.00", "Mo -3.31 3.90 0.00", "Se -1.66 2.92 1.71", "Se -1.66 2.92 -1.71", "Mo 0.00 3.79 0.00", "Se 1.66 2.92 1.71", "Se 1.66 2.92 -1.71", "Mo 3.31 3.90 0.00", "Mo -1.74 -4.82 0.00", "Mo -3.23 -1.88 0.00", "Se -1.69 -2.93 1.72", "Se -1.69 -2.93 -1.73", "Mo 1.74 -4.82 0.00", "Mo 0.00 -2.37 0.00", "Se 1.69 -2.93 1.73", "Se 1.69 -2.93 -1.73", "Mo -4.97 0.92 0.00", "Se -3.31 0.00 1.71", "Se -3.31 0.00 -1.71"]}, "run_times": ["relaxation with r²SCAN+rVV10 in our DFT code (3 atoms): 7 s on 8 vCPUs (AMD EPYC).", "starting structures, relaxed by the learned potential PET-MAD-S 1.6 (79 atoms): 41 s on 4 vCPUs (AMD EPYC).", "r²SCAN+rVV10 relaxations in our DFT code, with searches for lower electronic states, 20 runs (79 to 80 atoms): 153 to 1,296 s each on 16 vCPUs (AMD EPYC, Intel Xeon).", "a search for resting places and paths, by the learned potential PET-MAD-S 1.6 (80 atoms): 933 s on 8 vCPUs (Intel Xeon).", "r²SCAN+rVV10 climbing elastic band in our DFT code, with a search for lower electronic states at its top, 3 runs (80 atoms): 1,416 to 2,890 s each on 16 vCPUs (AMD EPYC).", "single points in our DFT code, with searches for lower electronic states, by r²SCAN+rVV10, rev-vdW-DF2, RPBE, 4 runs (1 to 80 atoms): 30 to 1,043 s each on 16 vCPUs (AMD EPYC).", "HSE06+rVV10 single point in our DFT code, started from r²SCAN+rVV10's, with searches for lower electronic states, 4 runs (1 to 80 atoms): 26 to 155 s each on one H200.", "single points in our DFT code, with searches for lower electronic states, by r²SCAN+rVV10 (79 atoms): 466 s on 16 vCPUs (AMD EPYC).", "r²SCAN+rVV10 relaxation of the solid metal in our DFT code (2 atoms): 10 s on 8 vCPUs (AMD EPYC)."]}